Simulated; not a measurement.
{"material": "amorphous Ge₂₇Te₄₆Se₂₇", "family": "selector and phase-change alloys", "design": {"base": "Te", "second": "Ge", "second_percent": 27, "third": "Se", "third_percent": 27, "fourth": null, "fourth_percent": 0}, "nominal_atomic_percent": {"Ge": 27.0, "Se": 27.0, "Te": 46.0}, "method": "One cell of this glass, which learned potentials quenched from the melt and DFT then relaxed. One cell's values scatter about the glass's. The melts were cooled under a load, which was chosen to bring six trial glasses near their measured densities. So fast a quench leaves more disorder than a real glass has, and the composition may really crystallise or unmix. VASP then calculated the cells in r²SCAN+rVV10 at one k-point, without spin. A cell counts as relaxed if no force is over 0.15 eV/Å. A learned potential proposes how the ions follow a strain or a field, and directions in which it slides are pinned. That can leave one cell's modulus a fifth too high. The moduli are Voigt's averages, an upper bound. Neighbours are counted within 0.4 Å of the sum of their covalent radii but not across four-membered rings, and their means are over the atoms. The mean bond length averages each kind of bond's median. The formation energy is from the elements' crystals and molecules, whose runs had their own cutoff and k-meshes, with no correction. The electrons' responses are plain r²SCAN's. The spectrum is of independent electrons on a finer mesh, with the empty bands raised by HSE06's shift. Tauc's line is fitted where α is 100,000 to 400,000 per cm. The index is at 1550 nm, from that spectrum alone. The index leaves out the defects' absorption, below the Tauc gap or under 0.25 eV in r²SCAN. A nearly gapless cell's index can be a fifth from the others'.", "check_against_measurements": {"summary": "Against measurements on chalcogenide films and glasses, this method's mean error, and its root-mean-square error in a change, were: density 3% low and 4% (32 cases, and 1 with no value); Young's modulus 14% low and 20% (32 cases); index 7% high and 11% (18 cases); dielectric constant κ 4% high and 24% (8 cases, and 2 with no value); Tauc gap 22% low and 29% (27 cases). Over amorphous materials of all sorts, they were 1% high and 2% for 50 bond lengths, and 1% high and 13% for 53 coordination numbers. Between like materials the Tauc gap did no better than predicting no change. There were too few cases to judge dielectric constant κ. No formation energy or thermal conductivity was compared.", "properties": {"density": {"bar": "met", "least_change_taken_as_resolved": "10%"}, "Young's modulus": {"bar": "missed, with an error in a change of 20%, against a bar of 13% and 44% for predicting no change", "least_change_taken_as_resolved": "22%"}, "refractive index": {"bar": "missed, with an error in a change of 11%, against a bar of 3.5% and 22% for predicting no change", "least_change_taken_as_resolved": "13%"}, "mean bond length": {"bar": "missed, with an error in a change of 2.7% among films, against a bar of 2% and 22% for predicting no change", "least_change_taken_as_resolved": "4%"}, "mean coordination number": {"bar": "missed, with an error in a change of 13% (15% among films), against a bar of 10% and 69% for predicting no change", "least_change_taken_as_resolved": "17%"}}, "failed": {"Tauc gap, between like materials": "an error in a change of 29%, against a bar of 9% and 24% for predicting no change"}}, "atoms_in_the_cell": {"Ge": 27, "Se": 27, "Te": 46}, "density_g_per_cm3": 5.02, "youngs_modulus_gpa": 15.53, "mean_coordination": 2.58, "mean_bond_length_angstrom": 2.561, "formation_energy_ev_per_atom": -0.036, "static_dielectric_constant": 16.561, "refractive_index": 3.625, "tauc_gap_ev": 0.692, "bulk_modulus_gpa": 13.358, "shear_modulus_gpa": 5.945, "electronic_dielectric_constant": 11.348, "hse06_gap_between_levels_at_gamma_ev": 0.72, "failures": [], "structure_from_the_learned_potential": {"cubic_cell_side_angstrom": 14.805, "positions_angstrom": {"Ge": [[10.204, 6.944, 12.908], [11.473, 12.92, 10.735], [8.845, 14.683, 12.174], [14.598, 6.181, 2.424], [7.663, 13.5, 10.365], [1.369, 6.118, 10.909], [12.822, 3.48, 4.189], [2.819, 6.488, 7.292], [12.569, 4.592, 14.4], [4.138, 0.736, 1.877], [7.513, 3.095, 6.351], [1.632, 8.653, 0.955], [6.999, 0.582, 0.128], [3.904, 0.234, 12.924], [4.856, 9.006, 12.714], [6.429, 14.366, 6.725], [0.616, 9.474, 7.376], [8.235, 6.649, 8.627], [1.121, 0.002, 14.587], [1.095, 3.648, 9.214], [3.113, 14.661, 5.155], [12.779, 2.43, 7.678], [14.248, 11.489, 9.934], [11.317, 4.923, 11.0], [3.203, 7.243, 2.347], [4.954, 6.934, 6.05], [12.907, 1.259, 1.329]], "Se": [[14.272, 9.173, 9.429], [11.525, 7.309, 10.942], [11.579, 6.706, 0.009], [7.253, 1.033, 5.059], [7.918, 1.802, 13.116], [13.748, 0.659, 14.003], [14.473, 5.56, 9.253], [8.236, 14.515, 8.277], [2.295, 3.924, 11.23], [8.697, 14.127, 1.156], [13.652, 4.156, 6.309], [10.939, 0.391, 11.161], [9.295, 4.842, 12.303], [0.996, 7.515, 6.127], [5.366, 13.757, 14.309], [1.405, 13.592, 1.748], [12.68, 12.827, 8.679], [6.19, 2.114, 1.668], [13.133, 3.963, 12.186], [0.044, 4.966, 0.32], [12.456, 5.659, 3.265], [14.428, 8.546, 2.236], [1.816, 5.622, 3.549], [4.71, 0.886, 10.881], [1.946, 13.633, 12.675], [13.785, 10.523, 5.968], [11.24, 2.827, 0.574]], "Te": [[4.034, 0.114, 7.566], [10.307, 9.412, 7.989], [2.293, 9.652, 12.279], [5.215, 12.682, 10.575], [14.704, 2.23, 2.932], [11.897, 14.039, 2.681], [2.795, 10.891, 7.537], [4.141, 5.086, 1.234], [6.836, 2.663, 8.857], [11.391, 7.548, 6.333], [4.628, 8.611, 4.038], [2.73, 3.901, 7.204], [0.605, 14.011, 5.517], [8.805, 10.532, 4.108], [6.002, 9.946, 10.566], [3.11, 7.649, 9.618], [6.832, 8.372, 7.122], [9.223, 4.449, 2.445], [9.287, 11.445, 10.652], [13.242, 11.783, 12.306], [7.678, 8.711, 1.106], [10.513, 2.259, 4.364], [5.181, 6.462, 12.147], [5.663, 4.582, 4.898], [5.97, 5.233, 8.925], [5.2, 9.804, 0.406], [1.973, 11.133, 0.103], [8.066, 6.215, 4.16], [9.507, 5.278, 6.483], [10.065, 11.597, 6.278], [0.984, 7.385, 13.409], [10.902, 8.989, 3.112], [6.131, 11.991, 5.661], [2.779, 2.057, 14.533], [3.257, 2.176, 4.015], [4.515, 13.011, 3.625], [1.824, 12.546, 9.517], [13.259, 12.037, 1.385], [10.672, 3.424, 8.975], [6.315, 5.462, 14.429], [9.14, 12.704, 13.854], [14.628, 1.389, 9.172], [0.664, 11.526, 4.37], [11.15, 10.412, 0.726], [11.756, 0.518, 6.308], [8.626, 8.956, 13.306]]}}, "structure_relaxed_by_dft": {"cubic_cell_side_angstrom": 14.882, "positions_angstrom": {"Ge": [[10.258, 7.004, 13.052], [11.407, 13.029, 10.617], [8.827, 14.8, 12.133], [14.603, 6.139, 2.59], [7.581, 13.534, 10.43], [0.99, 6.421, 10.938], [12.822, 3.456, 4.219], [2.789, 6.422, 7.199], [12.679, 4.613, 14.488], [4.299, 0.736, 1.819], [7.615, 3.14, 6.467], [1.55, 8.587, 1.134], [7.175, 0.627, 0.09], [4.064, 0.093, 13.029], [4.967, 9.019, 12.921], [6.363, 14.455, 6.734], [0.311, 9.248, 7.362], [8.251, 6.789, 8.681], [1.259, 14.859, 14.75], [1.018, 3.788, 9.262], [3.052, 14.878, 5.142], [12.785, 2.483, 7.714], [14.115, 11.476, 9.793], [11.377, 5.004, 11.114], [3.17, 7.238, 2.474], [5.014, 6.903, 6.153], [13.032, 1.223, 1.347]], "Se": [[14.098, 9.116, 9.446], [11.499, 7.399, 11.025], [11.695, 6.729, 0.033], [7.28, 1.067, 5.153], [7.89, 1.856, 13.056], [13.968, 0.658, 14.117], [14.376, 5.601, 9.13], [8.101, 14.612, 8.345], [2.171, 4.259, 11.245], [9.054, 14.432, 1.012], [13.604, 4.229, 6.33], [10.875, 0.437, 10.965], [9.393, 4.866, 12.466], [0.923, 7.42, 6.021], [5.594, 13.773, 14.431], [1.442, 13.899, 1.955], [12.605, 12.864, 8.545], [6.357, 2.118, 1.674], [13.281, 4.116, 12.239], [0.069, 4.979, 0.445], [12.395, 5.613, 3.257], [14.461, 8.491, 2.47], [1.787, 5.547, 3.63], [4.781, 0.714, 10.945], [2.094, 13.564, 12.902], [14.003, 10.658, 5.896], [11.372, 2.791, 0.514]], "Te": [[3.948, 0.107, 7.558], [10.323, 9.6, 7.83], [2.327, 9.664, 12.606], [5.184, 12.593, 10.608], [14.772, 2.216, 3.032], [12.049, 14.081, 2.736], [2.662, 10.463, 7.724], [4.018, 5.082, 1.284], [6.67, 2.764, 8.897], [11.469, 7.706, 6.223], [4.615, 8.611, 4.113], [2.664, 3.835, 7.225], [0.574, 13.997, 5.513], [8.838, 10.712, 3.846], [6.031, 9.869, 10.691], [3.055, 7.654, 9.455], [6.928, 8.458, 7.048], [9.356, 4.482, 2.446], [9.28, 11.486, 10.668], [13.226, 11.95, 12.181], [7.902, 8.802, 1.214], [10.492, 2.3, 4.359], [5.328, 6.498, 12.372], [5.849, 4.651, 4.885], [5.923, 5.404, 8.919], [5.284, 9.754, 0.514], [1.944, 11.035, 0.187], [8.191, 6.234, 4.199], [9.65, 5.378, 6.604], [10.119, 11.747, 6.05], [1.023, 7.298, 13.774], [10.907, 9.127, 2.854], [6.11, 12.071, 5.666], [2.943, 2.009, 14.503], [3.339, 2.227, 3.923], [4.225, 12.889, 3.769], [1.629, 12.464, 9.234], [13.609, 12.157, 1.555], [10.695, 3.534, 9.065], [6.3, 5.493, 14.708], [9.394, 12.887, 13.843], [14.643, 1.501, 9.245], [1.459, 11.483, 4.869], [11.577, 10.544, 0.572], [11.814, 0.573, 6.321], [8.891, 9.153, 13.548]]}}, "run_times": ["melt and quench on a learned NEP in LAMMPS, and an anneal on PET-MAD-S 1.6, 6 runs (100 atoms): 746 to 1,008 s each on 4 vCPUs (AMD EPYC).", "r²SCAN+rVV10 relaxation in VASP, 6 runs (100 atoms): 616 to 2,088 s each on 16 vCPUs (AMD EPYC, Intel Xeon).", "r²SCAN response to a field in VASP, 4 runs (100 atoms): 1,910 to 5,613 s each on 16 vCPUs (AMD EPYC, Intel Xeon).", "r²SCAN+rVV10 force constants in VASP, 3 runs (100 atoms): 879 to 3,626 s each on 16 vCPUs (AMD EPYC).", "r²SCAN+rVV10 elastic constants in VASP, 6 runs (100 atoms): 946 to 1,399 s each on 16 vCPUs (AMD EPYC, Intel Xeon).", "HSE06 levels in VASP, 4 runs (100 atoms): 211 to 315 s each on 16 vCPUs (AMD EPYC, Intel Xeon).", "r²SCAN optical spectrum in VASP, 4 runs (100 atoms): 539 to 957 s each on 16 vCPUs (AMD EPYC, Intel Xeon)."]}